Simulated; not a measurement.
{"formula": "PdTcBr6", "space_group": "C2/m", "property": "effective masses", "method": {"name": "r²SCAN+rVV10 without spin–orbit coupling or phonons, as the bare bands' conductivity masses, averaged over each edge's carriers at 300 K", "program": "The DFT code and BoltzTraP2 26.3.1", "known_error": "We have no test on magnets, whose masses depend strongly on the functional."}, "notes": ["A carrier's mass is the harmonic mean over directions.", "The distance to the next band is the least at one k-point, among the states within 0.1 eV of the edge.", "The masses are averaged over magnetic domains.", "The moments are held in their order, which a real crystal may have lost at 300 K. Another order, even of nearly the same energy, can halve or double a heavy mass.", "The remaining notes are on the crystal's structure and ground state.", "Without a U, the gap in r²SCAN+rVV10 of a compound with moments on an open d shell can be several times too narrow.", "r²SCAN+rVV10 can choose the wrong magnetic order, or give one to a crystal that really has none."], "caution": "Some of these results are doubtful; see the notes after them.", "structure": {"cell": {"a": 6.623, "b": 10.904, "c": 6.686, "beta": 105.29}, "sites": [["Pd", "2a", 0, 0, 0], ["Tc", "2c", 0, 0, 0.5], ["Br", "4i", 0.3617, 0, 0.7256], ["Br", "8j", 0.1058, 0.1589, 0.2677]], "relaxed_in": "r²SCAN+rVV10", "starting_structure": "a calculated one from the Alexandria database"}, "values": {"electron_mass_mₑ": 1.2, "electron_masses_by_direction_mₑ": {"at 3° from the normal to the ab plane": 0.65, "along b": 1.3, "at 3° from a": 4.8}, "electron_density_of_states_mass_mₑ": 1.6, "effective_density_of_conduction_states_at_300_K_per_cm3": 5e+19, "distance_to_the_next_conduction_band_of_its_spin_eV": 0.2, "hole_mass_mₑ": 2.7, "hole_masses_by_direction_mₑ": {"at 3° from [10−1]": 0.98, "at 2° from [101]": 14, "along b": 34}, "hole_density_of_states_mass_mₑ": 6.3, "effective_density_of_valence_states_at_300_K_per_cm3": 4e+20, "distance_to_the_next_valence_band_of_its_spin_eV": 0.16}, "ground_state": {"method": "r²SCAN+rVV10", "program": "dft", "energy_above_hull_meV_per_atom": 45, "magnetic_order": "antiferromagnetic"}, "notes_on_the_results": {"notes": ["The gap of these bands, 0.74 eV, is well under HSE06's, 1.72, so their edges may be other states than the real ones, or have other shapes.", "The magnetic cell is twice as large as the crystal's primitive cell. That folds the bands, so the next band can be the same one, brought from another wavevector.", "The remaining notes are on the crystal's structure and ground state.", "Started from a learned potential's guess instead, DFT relaxes the crystal into another form, with space group C2/m and 27.50 Å³ per atom, which is 12 meV per atom lower, and which the energy above the hull doesn't count."]}, "run_times": {"this_property": ["r²SCAN+rVV10 single point with band energies, 6 runs (16 atoms, 96 k-points, spin-polarised): from 27 s (bands at 62 k-points) to 85 s (bands at 284 k-points) on 16 vCPUs, summing to 5.4 min.", "BoltzTraP2, band interpolation and Boltzmann transport (16 atoms, 14 bands, 573 irreducible k-points): 11 s on 4 vCPUs (Intel Xeon).", "Together these used 88 vCPU-minutes."]}}